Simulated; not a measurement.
{"subject": "Diffusion of one Ge adatom on Ge(100)-(2×1), with one H on each dimer atom", "series": ["Adatoms on Ge(100)-(2×1), with one H on each dimer atom, in which the adatom changes"], "substrate": "The cell has Ge₅₆H₂₄ and one adatom, in 11.31 × 11.31 Å at 90°, and is 26.2 Å high. The slab was cut from the bulk crystal, with 7 atomic layers and an H-capped back. The lowest 2 layers and their H are held. Its lattice constants are r²SCAN+rVV10's. The clean slab was relaxed in each semilocal method, also from one random shake, which found nothing lower by over 0.02 eV.", "method": {"r²SCAN+rVV10": "Plane-wave PAW in the DFT code, with a cutoff of 510 eV (the middle of a smooth one), 2 × 2 k-points shifted off Γ, Gaussian smearing of 0.01 eV extrapolated to zero, and a dipole correction. Spin is collinear, with a free moment. Each site and saddle is converged to 0.03 eV/Å on DFT's own forces, and each saddle's DFT curvature along its path is negative or nearly zero, unless a doubt says otherwise. Forces had an SCF tolerance of 1e-6 eV an atom, which is looser than the default. Each energy had the default, and the program's search for lower electronic states.", "rev-vdW-DF2": "Converged in the same way in the same cell, with a cutoff of 510 eV. Its points began at r²SCAN+rVV10's, and it had no search of its own for other sites or paths.", "PBEsol": "Converged in the same way in the same cell, with a cutoff of 510 eV. Its points began at r²SCAN+rVV10's, and it had no search of its own for other sites or paths.", "HSE06+D3(BJ)": "Single points on r²SCAN+rVV10's structures, at 510 eV, with the search for lower electronic states. D3 has its published weights, under which its coefficients can jump along a path, so the barriers are HSE06's without it. Only each route's highest saddle was repeated.", "search": "The learned potential PET-MAD-S v1.6.0, corrected to this case's 136 r²SCAN+rVV10 points, proposed the structures. From 16 unlike places it found 9 sites and traced 28 paths between sites. Exchange with the surface's atoms isn't covered. Every energy here is DFT's, but which sites a saddle joins, and the stability of each point in other directions, rest on that corrected potential. Two uncorrected potentials also relaxed starts on and between the surface's caps. DFT tried 4 proposals of theirs, which gave no site under the lowest until then. One more round let routes stop at minima beneath the surface that lie above the lowest site, and gave no clearly lower route on the corrected potential.", "left_out": "The energies have no zero-point or thermal part, and no spin–orbit coupling. The cell is neutral, and the surface has no defects but those named."}, "known_errors": ["Against 87 measured barriers on flat faces, mostly of metals, r²SCAN+rVV10's median error is 26% (0.08 eV), more often too high than too low, which misses our mark of 20%. Between cases that share an adatom or a substrate and differ by over 0.1 eV, it has the right order in 169 of 186 pairs, with a mean error of 47% of the mean difference. The measurements have errors too, and those of different laboratories sometimes differ severalfold. Only 9 of them aren't on metals (Ge(001), Si(001), TiO2(110), graphene), and there the median error is 31% (0.09 eV), or 26% in PBEsol.", "Against 26 measured adsorption energies of metal atoms, nearly all on metals, r²SCAN+rVV10's median error is 26% (0.53 eV; always guessing the measured median gives 15%), and it binds too strongly in 21. That misses our mark of 10%.", "A harder search from other starts, begun on another potential, was made for 19 random cases of this sort (4 slower ones, on the less symmetric faces above all, had not ended, and may do worse). It changed 1 of 18 barriers by over 0.03 eV (+0.12 eV), and 3 more had a value in only one of the searches. Rearranged structures are only met by chance, and it met one over 0.1 eV below the usual search's lowest in 4 of those cases. In one its lowest site was 0.1 eV (3%) lower.", "Thicker or wider slabs of this sort weren't tried with an adatom."], "meanings": "An adsorption energy is from the clean slab and the free atom, and is negative where the atom binds. A barrier for hopping is the highest saddle on the lowest route that was found from the adatom's lowest site to a copy of it, less that site's energy. A structure counts as rearranged, and not as a site, if an atom of the slab has left its place, or if the adatom lies over 2 Å below where it would touch the slab from above (by covalent radii). Hydrogen isn't counted in that height, and at a site the hydrogens may have turned, and one may have left its atom, by up to 4.2 Å.", "doubts": ["Some of these results are doubtful; see the notes after them."], "energies_eV": {"barrier for hopping, in the easiest direction": {"r²SCAN+rVV10": 1.102, "rev-vdW-DF2": 1.02, "PBEsol": 0.868, "HSE06": 1.109}, "barrier for hopping, in any other direction": {"r²SCAN+rVV10": 1.394, "rev-vdW-DF2": 1.306, "PBEsol": 1.127, "HSE06": 1.472}, "adsorption energy": {"r²SCAN+rVV10": -2.675, "rev-vdW-DF2": -2.699, "PBEsol": -2.836, "HSE06+D3(BJ)": -2.733}, "adsorption energy in a structure with a surface bond to H opened": {"r²SCAN+rVV10": -2.486, "rev-vdW-DF2": -2.524, "PBEsol": -2.721}}, "agreement_between_methods": ["The barrier for hopping spans 0.241 eV among these 4 methods, or 24% of their mean size.", "The adsorption energy spans 0.161 eV among these 4 methods, or 6% of their mean size.", "The adsorption energy in a structure with a surface bond to H opened spans 0.235 eV among these 3 methods, or 9% of their mean size.", "They agree on the sign of each energy that more than one of them gives."], "rates_per_second": {"about": "At 25, 100, 250 and 400 °C, for crossing one copy of that saddle from the site that its barrier counts from, by transition-state theory with no tunnelling or recrossing. The prefactors haven't been checked against measurements, and an error of 0.1 eV in a barrier changes a rate 49-fold at 25 °C and 5.6-fold at 400 °C.", "hopping, in the easiest direction": {"prefactor": "6.2e12, 7.8e12, 1.1e13, 1.4e13 (assumed to be kT/h, so these rates may be tenfold off or more)", "r²SCAN+rVV10": "1.5e-6, 1.0e-2, 2.6e2, 7.9e4", "rev-vdW-DF2": "3.6e-5, 1.3e-1, 1.6e3, 3.2e5", "PBEsol": "1.3e-2, 1.5e1, 4.7e4, 4.4e6", "HSE06": "1.1e-6, 8.2e-3, 2.3e2, 7.0e4", "fastest_over_slowest": "1.2e4, 1.8e3, 2.1e2, 64"}, "hopping, in any other direction": {"prefactor": "6.2e12, 7.8e12, 1.1e13, 1.4e13 (assumed to be kT/h, so these rates may be tenfold off or more)", "r²SCAN+rVV10": "1.7e-11, 1.2e-6, 4.1e-1, 5.1e2", "rev-vdW-DF2": "5.2e-10, 1.8e-5, 2.9e0, 2.3e3", "PBEsol": "5.5e-7, 4.7e-3, 1.5e2, 5.1e4", "HSE06": "8.2e-13, 1.0e-7, 7.2e-2, 1.3e2", "fastest_over_slowest": "6.8e5, 4.6e4, 2.1e3, 3.8e2"}}, "routes_in_r²SCAN+rVV10": {"barrier for hopping, in the easiest direction": "The route runs along the dimer rows. On the corrected potential the route has 5 moves, of 1.1, 1.3, 1.1, 0.9 and 0.9 Å, and advances by (-2.8, -2.8) Å. At its highest saddle it is mostly the surface's atoms that move.", "barrier for hopping, in any other direction": "The route runs across the dimer rows. On the corrected potential the route has 12 moves, of 1.1, 1.5, 1.0, 0.4, 1.4, 1.7, 1.7, 1.4, 0.4, 1.0, 1.5 and 1.1 Å, and advances by (-5.7, 5.6) Å."}, "sites_and_saddles_in_r²SCAN+rVV10": {"lowest site": {"nearest_neighbours_A": "2 Ge at 2.45", "height_over_the_clean_slab's_outermost_atom_A": 0.12, "most_displaced_atom_of_the_slab": "H, by 1.50 Å, with its neighbours 1 Ge at 1.55 Å", "adatom's_Bader_charge_e": 0.23, "adatom's_Hirshfeld_moment_muB": 0.0, "highest_filled_and_lowest_empty_level_at_the_sampled_k_points_from_the_vacuum_eV": {"r²SCAN+rVV10": [-4.92, -4.1], "HSE06+D3(BJ)": [-5.07, -3.86]}, "atoms_around_the_adatom_A": "Ge 0.00 0.00 0.00; Ge 1.87 -0.74 -1.39; Ge -0.74 1.87 -1.39; H 2.76 -1.76 -0.63; H -1.76 2.76 -0.63; Ge 0.50 -2.22 -2.83; Ge -2.22 0.50 -2.83; H -1.02 -3.55 -0.12; H -3.55 -1.02 -0.12; Ge -1.39 -3.16 -1.56; Ge -3.16 -1.39 -1.57"}, "saddle of the hop in the easiest direction": {"energy_over_the_lowest_site_eV": 1.102, "nearest_neighbours_A": "1 Ge at 2.34, 1 Ge at 2.56, 1 Ge at 2.62", "height_over_the_clean_slab's_outermost_atom_A": -0.36, "most_displaced_atom_of_the_slab": "H, by 1.96 Å, with its neighbours 1 Ge at 1.56 Å", "adatom's_Bader_charge_e": 0.12, "adatom's_Hirshfeld_moment_muB": 0.0, "highest_filled_and_lowest_empty_level_at_the_sampled_k_points_from_the_vacuum_eV": {"r²SCAN+rVV10": [-4.91, -3.9], "HSE06+D3(BJ)": [-5.07, -3.68]}, "adatom's_rough_share_of_the_motion_along_the_path": 0.05, "atoms_around_the_adatom_A": "Ge 0.00 0.00 0.00; Ge 2.13 0.91 -0.33; Ge 0.19 -1.26 -2.22; Ge -0.67 2.35 -0.95; H -1.36 -2.81 0.30; Ge -1.68 -2.40 -1.15; H -1.23 2.99 0.34; H 3.02 1.40 0.85; Ge -3.39 -0.57 -1.09; Ge -2.46 1.34 -2.32; H -3.79 -0.22 0.36; Ge -1.10 0.01 -3.85"}, "saddle of the hop in another direction": {"energy_over_the_lowest_site_eV": 1.394, "nearest_neighbours_A": "1 Ge at 2.39, 1 Ge at 2.55", "height_over_the_clean_slab's_outermost_atom_A": -1.21, "most_displaced_atom_of_the_slab": "H, by 0.85 Å", "adatom's_Bader_charge_e": 0.12, "adatom's_Hirshfeld_moment_muB": 0.0, "highest_filled_and_lowest_empty_level_at_the_sampled_k_points_from_the_vacuum_eV": {"r²SCAN+rVV10": [-4.42, -3.77], "HSE06+D3(BJ)": [-4.53, -3.54]}, "adatom's_rough_share_of_the_motion_along_the_path": 0.29, "atoms_around_the_adatom_A": "Ge 0.00 0.00 0.00; Ge 0.31 -1.99 -1.29; Ge 2.50 -0.46 -0.11; Ge -0.95 -0.17 -2.76; H 2.78 -0.05 1.36; Ge -2.54 1.30 -1.50; H -1.19 2.78 1.21; Ge -1.57 3.15 -0.24; H -0.92 -3.48 1.29; Ge -0.55 -3.92 -0.13; Ge 3.43 1.18 -1.59; H -3.97 -0.02 1.22"}, "other site 1": {"energy_over_the_lowest_site_eV": 0.07, "nearest_neighbours_A": "1 Ge at 2.37, 1 Ge at 2.50, 1 Ge at 2.65", "height_over_the_clean_slab's_outermost_atom_A": -1.15, "most_displaced_atom_of_the_slab": "H, by 2.29 Å, with its neighbours 1 Ge at 1.55 Å", "adatom's_Bader_charge_e": 0.13, "adatom's_Hirshfeld_moment_muB": 0.0, "highest_filled_and_lowest_empty_level_at_the_sampled_k_points_from_the_vacuum_eV": {"r²SCAN+rVV10": [-4.88, -3.74]}, "atoms_around_the_adatom_A": "Ge 0.00 0.00 0.00; Ge 1.98 -1.16 0.62; Ge -0.79 -1.82 -1.52; Ge 2.04 0.85 -1.46; H 2.97 -0.39 1.53; H -2.43 2.54 1.15; Ge -2.31 -0.47 -2.89; Ge 0.57 2.39 -2.83; Ge -2.79 2.92 -0.29; Ge -1.73 -3.74 -0.31; H -2.12 -3.41 1.14; Ge -3.74 1.06 -1.58"}, "structure with a surface bond to H opened": {"found": "Apart from the search, by a relaxation that began with the atom inside such a bond. Here one Ge–H bond has gone from 1.54 to 2.84 Å, with that H 1.58 Å from the adatom. Any other method relaxed this structure.", "nearest_neighbours_A": "1 H at 1.58, 1 Ge at 2.39, 1 Ge at 2.75", "height_over_the_clean_slab's_outermost_atom_A": -0.1, "most_displaced_atom_of_the_slab": "H, by 2.04 Å, with its neighbours 1 Ge at 1.58 Å", "adatom's_Hirshfeld_moment_muB": 0.0, "atoms_around_the_adatom_A": "Ge 0.00 0.00 0.00; H 0.37 -1.37 0.70; Ge 2.07 -0.12 -1.20; Ge 0.00 -1.12 -2.51; H -1.46 -2.82 0.07; Ge -0.98 -3.08 -1.36; H -1.61 3.33 0.11; Ge -1.46 0.34 -3.89"}}, "clean_surface": {"band_edges_on_a_Γ_centred_2x2_mesh_from_the_vacuum_eV": {"r²SCAN+rVV10": [-4.9, -3.54], "HSE06+D3(BJ)": [-5.07, -3.34]}, "the_same_at_the_k_points_of_the_adatom's_runs,_which_can_miss_the_edges": {"r²SCAN+rVV10": [-4.93, -3.54], "HSE06+D3(BJ)": [-5.11, -3.32]}}, "free_atom": {"moment_muB": {"r²SCAN+rVV10": 2.0, "rev-vdW-DF2": 2.0, "PBEsol": 2.0, "HSE06+D3(BJ)": 2.0}}, "notes_on_the_results": {"doubts": ["The search's lowest site opens no bond of the surface's caps. A separate start, with the atom inside one of the surface's bonds to H, ended with one Ge–H bond open, 0.19 eV higher in r²SCAN+rVV10. That is only a local minimum, and the search itself converged a lower one with such a bond open, 0.00 eV above its lowest site.", "For the saddle of the hop in another direction, the program warned in r²SCAN+rVV10 of cancelled moments."]}, "run_times": ["r²SCAN+rVV10 relaxation of a clean slab (80 atoms): 104 s on 16 vCPUs (AMD EPYC).", "search for sites and paths on the learned potential PET-MAD-S v1.6.0 (81 atoms): 1,141 s on 8 vCPUs (AMD EPYC).", "r²SCAN+rVV10 single points that steer the search in the DFT code, 45 runs (81 atoms): 11 to 26 s each on one H100.", "search for sites and paths on the learned potential PET-MAD-S v1.6.0, corrected to the DFT points so far, 6 runs (81 atoms): 709 to 4,100 s each on 16 vCPUs (AMD EPYC, Intel Xeon).", "r²SCAN+rVV10 points that settle a minimum, and its search for lower states, in the DFT code, 9 runs (81 atoms): 27 to 141 s each on one H100.", "r²SCAN+rVV10 points that settle a saddle, and its search for lower states, in the DFT code, 7 runs (81 atoms): 32 to 81 s each on one H100.", "search for sites between the caps, on the learned potential PET-MAD-S v1.6.0 (81 atoms): 72 s on 16 vCPUs (Intel Xeon).", "search for sites between the caps, on the learned potential PET-OMat-S v1.0.0 (81 atoms): 45 s on 16 vCPUs (Intel Xeon).", "r²SCAN+rVV10 single point of a clean slab, with the search for lower states, in the DFT code (80 atoms): 138 s on 16 vCPUs (AMD EPYC).", "r²SCAN+rVV10 states of a free atom in the DFT code (1 atoms): 141 s on 8 vCPUs (AMD EPYC).", "r²SCAN+rVV10 single point of a clean slab, for its band edges, in the DFT code (80 atoms): 9 s on one H200.", "rev-vdW-DF2 relaxation of a clean slab, 2 runs (80 atoms): 44 to 374 s each on 16 vCPUs (AMD EPYC 9755, Intel Xeon 6975P-C).", "rev-vdW-DF2 points that settle a minimum, and its search for lower states, in the DFT code, 3 runs (81 atoms): 28 to 35 s each on one H100.", "PBEsol relaxation of a clean slab, 2 runs (80 atoms): 28 to 129 s each on 16 vCPUs (Intel Xeon).", "PBEsol points that settle a minimum, and its search for lower states, in the DFT code, 3 runs (81 atoms): 27 to 31 s each on one H100.", "rev-vdW-DF2 single point of a clean slab, with the search for lower states, in the DFT code (80 atoms): 160 s on 16 vCPUs (AMD EPYC).", "rev-vdW-DF2 states of a free atom in the DFT code (1 atoms): 90 s on 8 vCPUs (AMD EPYC).", "rev-vdW-DF2 points that settle a saddle, and its search for lower states, in the DFT code, 5 runs (81 atoms): 38 to 67 s each on one H100.", "PBEsol single point of a clean slab, with the search for lower states, in the DFT code (80 atoms): 98 s on 16 vCPUs (Intel Xeon).", "PBEsol states of a free atom in the DFT code (1 atoms): 46 s on 8 vCPUs (AMD EPYC).", "PBEsol points that settle a saddle, and its search for lower states, in the DFT code, 5 runs (81 atoms): 28 to 63 s each on one H100.", "HSE06+D3(BJ) single point of a clean slab, with the search for lower states, in the DFT code (80 atoms): 1,901 s on 32 vCPUs (AMD EPYC 9755).", "HSE06+D3(BJ) states of a free atom in the DFT code (1 atoms): 131 s on 8 vCPUs (Intel Xeon).", "HSE06+D3(BJ) single point of a clean slab, for its band edges, in the DFT code (80 atoms): 112 s on 32 vCPUs (AMD EPYC 9755).", "HSE06+D3(BJ) single points, with the search for lower states, in the DFT code (81 atoms): 86 s on one H100."]}